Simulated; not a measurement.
{"formula": "Ca3Cd2O5", "space_group": "C2/m", "property": "band gap", "method": {"name": "HSE06, without phonons or spin–orbit coupling, but for the values that name the coupling", "program": "dft", "known_error": "In our tests on 31 oxides and halides of Zn, Cd, Ga, In, Ge, Sn or Sb, HSE06's gap was nearly always narrower than the measured one, by 0.55 eV on average."}, "notes": ["Coordinates of k are in the reciprocal axes of the conventional cell."], "values": {"band_gap_eV": 3.1, "gap_type": "indirect", "valence_top_at": "zone-boundary point k = (0.5, 0.5, 0.5)", "conduction_bottom_at": "Γ", "least_direct_gap_eV": 3.43, "least_direct_gap_at": "Γ", "band_gap_with_spin_orbit_eV": 3.1}, "structure": {"cell": {"a": 10.58, "b": 4.764, "c": 10.652, "beta": 89.95}, "sites": [["Ca", "4i", 0.0492, 0, 0.3515], ["Ca", "4i", 0.1482, 0, 0.0495], ["Ca", "4i", 0.2496, 0, 0.7474], ["Cd", "4i", 0.3497, 0, 0.4487], ["Cd", "4i", 0.4489, 0, 0.1491], ["O", "4i", 0.0505, 0, 0.8493], ["O", "4i", 0.1508, 0, 0.5493], ["O", "4i", 0.248, 0, 0.2492], ["O", "4i", 0.349, 0, 0.9487], ["O", "4i", 0.4513, 0, 0.6497]], "relaxed_in": "r²SCAN", "starting_structure": "a calculated one from the Open Quantum Materials Database"}, "ground_state": {"method": "r²SCAN", "program": "dft", "energy_above_hull_meV_per_atom": 0, "band_gap_eV": 2.28, "magnetic_order": "none"}, "notes_on_the_results": {"notes": ["Spin–orbit coupling doesn't change the gap in r²SCAN on this structure, and so is taken not to change HSE06's."]}, "run_times": {"this_property": ["HSE06 single point with band energies (20 atoms, 50 k-points, bands at 4 k-points): 66 s on 16 vCPUs (Intel Xeon).", "r²SCAN+SOC single point with band energies (20 atoms, 50 k-points, with a search for the band edges over many further k-points): 24 s on 16 vCPUs (AMD EPYC).", "Together these used 24 vCPU-minutes.", "Of these, the runs added for a study of the band edges with spin–orbit coupling (methods run: r²SCAN+SOC) used 6.4 vCPU-minutes.", "A calculation may also rest on runs that weren't added for it."]}}